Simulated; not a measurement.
{"formula": "CoGaAlO4", "space_group": "P4_122", "property": "Bader charges", "method": {"name": "r²SCAN+U (U = 2.3 eV on Co), with Bader's analysis of the density", "program": "our DFT code", "known_error": "In our tests on over 100 crystals, our DFT code's and VASP's mean charges of an element differed by 0.01 e in the median, and by about 0.3 e at most, in perchlorates, where our DFT code's match a calculation with all the electrons."}, "notes": ["Sites are numbered by element in the order of the structure's list, and are given only where an element's atoms differ by 0.05 e or more.", "A Bader charge is not an oxidation state: in a salt it's usually smaller, and in an alloy it also counts how the atoms share the space.", "Our own script averages the atoms' charges, and gives any maximum of the density on a bond between two like atoms of a non-metal or metalloid to those atoms.", "The remaining notes are on the crystal's structure and ground state.", "In our tests on oxides, the gap in r²SCAN with a U missed measured ones by 0.5 eV on average, and was about as often too wide as too narrow.", "r²SCAN+U can choose the wrong magnetic order, or give one to a crystal that really has none."], "values": {"mean_charges_e": {"Co": 1.37, "Ga": 1.99, "Al": 2.58, "O": -1.48}, "charges_of_unlike_sites_e": {"O1": -1.44, "O2": -1.53}, "mean_basin_volumes_Å3": {"Co": 10.9, "Ga": 7.0, "Al": 3.2, "O": 12.1}}, "structure": {"cell": {"a": 5.824, "c": 8.22}, "sites": [["Co", "4c", 0.2498, 0.2498, 0.375], ["Ga", "4a", 0, 0.2556, 0], ["Al", "4b", 0.5, 0.2558, 0], ["O", "8d", 0.0319, 0.258, 0.7589], ["O", "8d", 0.2582, 0.4778, 0.9826]], "relaxed_in": "r²SCAN+U (U = 2.3 eV on Co)", "starting_structure": "a calculated one from the Open Quantum Materials Database"}, "ground_state": {"method": "r²SCAN+U", "program": "our DFT code", "energy_above_hull_meV_per_atom": 4, "magnetic_order": "antiferromagnetic"}, "run_times": {"this_property": ["Our DFT code, r²SCAN+U single point with Bader charges (28 atoms, 150 k-points, spin-polarised): 56 s on 16 vCPUs (AMD EPYC)."]}}